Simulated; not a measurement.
{"film": "amorphous HfSiO₄", "gas": "HBr", "bond": "Hf–O", "reaction": "Hf–O + HBr → Hf–Br + H–O", "method": "Plane-wave PAW DFT in VASP 6.6.1, at Γ, in fixed periodic cells with one molecule and no spin. The learned potential PET-MAD, with D3(BJ), proposed paths from each bond's roomiest sides, chose the bonds that DFT repeats, and chose the optimiser's steps. r²SCAN+rVV10 converged every minimum and saddle on its own forces at 400 eV, and relaxed down both sides of each saddle. Vibrations, and the energies that an outcome or a doubt quotes, are also at those settings. The other energies are single points at those structures, at 600 eV and with harder PAW datasets for most non-metals, in r²SCAN+rVV10, r²SCAN, rev-vdW-DF2 and PBE0-D3(BJ), of which the last three may prefer other structures. The top and the products were also tried as a triplet and with opposed spins, in r²SCAN+rVV10.", "cells": "The film is modelled by 6 periodic cells, with no surface, which were chosen from 8 for a low energy, a wide gap and few dangling bonds. First the learned potential PET-MAD-S 1.6 quenched them from the melt at a median of about 70 K/ps, with springs to keep hot anions from pairing. r²SCAN, in an earlier build of our DFT code, then aged each by keeping whichever of over 100 local disturbances lowered it, and r²SCAN+rVV10 relaxed it to zero stress. This record uses 3 of them, with their atoms relaxed again in VASP.", "atoms_in_a_cell": {"Hf": 18, "O": 72, "Si": 18}, "check_against_measurements": "These reactions missed our check against the literature, which is thin, and covers only H₂O and H₂ at Si–O, Ge–O, Si–Si and Si–N. With zero-point energies, r²SCAN+rVV10's lowest energies of reaction were 0.5 to 1.6 eV under four measured enthalpies, in silica, a sodium silicate and amorphous silicon, with one sign right. That mean error of 1.1 eV, or 530% of their size, misses both our first mark of 35% and the looser 0.3 eV that replaced it. Looking afterwards, we found each measured value between our lowest and typical ones, so these quickly made cells' most strained bonds are probably weaker than those that such measurements see. Only two of three measured orders were right, as H₂ came out harder to free from silicon than from its nitride. Two barriers met their mark of 25% on average, which says little: H₂'s release from silicon was 36% too high, and SiO₂'s typical barrier for H₂O matched a value that a model only extrapolates from the growth of cracks.", "known_errors": "In 14 such reactions of small molecules, all four functionals put the top too low against CCSD(T), by 0.16 to 0.23 eV on average (12 to 18%). So their agreement doesn't bound the error, and a rate may be 10³ to 10⁴ times too high at 25 °C, though tunnelling would raise the true one. Their energies of reaction were 0.03 to 0.05 eV off (4 to 8%). At 26 bonds in films, none of them a sulphide or selenide, our second DFT code agreed in r²SCAN+rVV10 to about 0.01 eV (1 to 2%). So did a 2×2×2 mesh, but for In₂O₃ and silicon's Si–Si, where it was 0.05 to 0.08 eV higher (3 to 13%). The search can miss the molecule's lowest pose near a bond, which leaves a barrier too low. The rest is by the learned potential. In a cell twice as wide, tops moved by 0.05 eV on average (3%) and products by 0.08 eV (13%), mostly down. The choice of random bonds leaves a typical value unsure by about 0.2 eV (11% of a top, and 27% of an energy of reaction), and a lowest value depends on these cells' few most strained bonds. The search is less sure in a film with a metal. In three of six such cases, twice the effort found a top or products 0.3 to 0.4 eV lower (about half the lowest values' mean size). It moved medians by up to 0.4 eV (45% of their mean size) for H₂O, and by up to 1.9 eV (160%) for HBr in Al₂O₃, so a large molecule's typical values in a dense film mean little.", "definitions": "The molecule H–Y splits across one of the film's bonds M–X, to give M–Y and X–H. Here M is Hf, X is O, and Y is the molecule's Br. At a metal, Y usually ends among several cations, of which M is only one and needn't be the nearest, so a film's different bonds can give much the same products. Energies over the free gas include the strain of making room in a cell of fixed volume, which a surface would spare, and which can outweigh the bonds' own energies in a dense film or for a large molecule. The molecule reacts alone, inside the film. A second molecule, a surface, a charge or a radical can lower the barrier greatly. Other reactions, as where H goes to an atom that isn't bonded to M, weren't searched, and may be easier or end lower. These products too may lie lower once they have moved further apart. The top is the path's highest saddle, and the barrier counts from the lowest minimum found before it, which is usually the intact molecule near the bond or bound to M. Its way through the film to that minimum isn't included, and may be the slower step. The potential also proposed other forms of the molecule and of the products near the path's two ends, and the ways between those and the path weren't followed. The energy of reaction is that of the products' lowest form found. Where the film relaxed lower once the gas was taken away, energies count from that. Rates are for one bond, by harmonic transition-state theory, with no tunnelling or back reaction. Only the molecule, M, X and X's own H vibrate, none more softly than 60 cm⁻¹. A prefactor goes with the barrier as given, and so holds the zero-point term. The rate at 1 bar is the rate once there times the chance that a molecule is there, in equilibrium with an ideal gas, and free energies have each gas at 1 bar. The film needn't last at these temperatures.", "search": "The cells have 328 such bonds. The potential searched 24 at random, and 24 more whose tops or products were their cell's lowest in a quicker look at the rest. At the random ones it found the molecule splitting at another bond first at 8, a saddle at 7, the molecule falling apart once it was put there at 6 and products that didn't last at 3. Those counts aren't DFT's. At each bond with a barrier the potential then tried eight more poses of the intact molecule, and any in which the film had moved far or settled was passed over. DFT relaxed the lowest if it looked likely to add at least 0.08 eV and a tenth to the barrier, beyond any lasting change of the film at the path's start. ", "summary_eV": {"the lowest top over the free gas": {"note": "Of the 6 bonds studied, the molecule falls apart with no barrier once it's put there at 2 and splits at another bond first at 2. The lowest start with no barrier lies about 0.3 eV under the free gas, in r²SCAN+rVV10. By the potential, the molecule splits at another bond first at 8 of 24 random bonds, so it may have easier ways to react."}, "the barrier at the bond with the lowest top": {"note": "Of the 6 bonds studied, the molecule falls apart with no barrier once it's put there at 2 and splits at another bond first at 2. By the potential, the molecule splits at another bond first at 8 of 24 random bonds, so it may have easier ways to react."}, "the lowest energy of reaction": {"r²SCAN+rVV10": -1.38, "r²SCAN": -0.98, "rev-vdW-DF2": -1.06, "PBE0-D3(BJ)": -1.45, "note": "M and X stay bonded."}, "a typical top over the free gas": {"note": "Of the 3 typical bonds studied, the molecule falls apart with no barrier once it's put there at 1 and splits at another bond first at 1."}, "a typical barrier": {"note": "None is given at a metal, where it would mostly measure dragging a bound molecule from another cation to a crowded bond."}, "a typical energy of reaction": {"r²SCAN+rVV10": 0.84, "r²SCAN": 1.26, "rev-vdW-DF2": 0.96, "PBE0-D3(BJ)": 0.77, "note": "It's over 3 bonds. The potential found a path of this reaction's own at only 13 of 24 random bonds. M and X stay bonded at 2 of them."}}, "methods_agree_on": {"the sign of the lowest energy of reaction": true, "the sign of a typical energy of reaction": true, "the order of the bonds' tops": true, "the order of their energies of reaction": false}, "bonds": [{"cell": 1, "atoms_M_and_X": [3, 88], "chosen_for": "being typical", "outcome": "The path has one saddle. The barrier counts from another minimum of the molecule's, which lies 0.14 eV under the path's start. M and X stay bonded in the products.", "over_the_free_gas_and_the_bare_film_eV": {"before the top": {"r²SCAN+rVV10": 1.33, "r²SCAN": 1.76, "rev-vdW-DF2": 1.47, "PBE0-D3(BJ)": 1.3}, "top": {"r²SCAN+rVV10": 1.51, "r²SCAN": 1.94, "rev-vdW-DF2": 1.64, "PBE0-D3(BJ)": 1.47}, "products": {"r²SCAN+rVV10": 1.12, "r²SCAN": 1.55, "rev-vdW-DF2": 1.23, "PBE0-D3(BJ)": 1.06}}, "barrier_eV": {"r²SCAN+rVV10": 0.18, "r²SCAN": 0.18, "rev-vdW-DF2": 0.17, "PBE0-D3(BJ)": 0.17}, "r²SCAN+rVV10": {"zero-point_energies_to_add_eV": {"before the top": 0.07, "top": 0.05, "products": 0.16}, "top's_imaginary_wavenumber_with_the_rest_of_the_film_held_per_cm": 92, "bare_film": {"M's_neighbours_Å": "O 2.05, O 2.07, O 2.10, O 2.11, O 2.11, O 2.21", "X's_neighbours_Å": "Si 1.63, Hf 2.11, Hf 2.37", "angles_at_X_from_M_degrees": [92, 135], "distances_Å": {"M–X": 2.11}, "Bader_charges": {"M": 2.69, "X": -1.49}, "gap_at_Γ_eV": {"r²SCAN+rVV10": 4.64, "PBE0-D3(BJ)": 6.57}}, "before the top": {"distances_Å": {"M–X": 2.11, "M–Y": 3.05, "Y–H": 1.52, "X–H": 4.0}, "Bader_charges": {"M": 2.68, "X": -1.49, "Y": -0.38, "H": 0.37}, "Y's_neighbours_Å": "H 1.52, Hf 3.05", "gap_at_Γ_eV": {"r²SCAN+rVV10": 4.08, "PBE0-D3(BJ)": 5.8}}, "top": {"distances_Å": {"M–X": 2.15, "M–Y": 3.29, "Y–H": 1.44, "X–H": 1.78}, "Bader_charges": {"M": 2.68, "X": -1.5, "Y": -0.2, "H": 0.22}, "gap_at_Γ_eV": {"r²SCAN+rVV10": 4.01, "PBE0-D3(BJ)": 5.75}}, "products": {"distances_Å": {"M–X": 2.38, "M–Y": 2.74, "Y–H": 1.97, "X–H": 1.0}, "Bader_charges": {"M": 2.62, "X": -1.46, "Y": -0.58, "H": 0.63}, "Y's_neighbours_Å": "Hf 2.74, Hf 3.13, Hf 3.13", "other_bonds_changed": {"made": {"Hf–Br(Y)": 2}}, "gap_at_Γ_eV": {"r²SCAN+rVV10": 4.15, "PBE0-D3(BJ)": 5.88}}, "atoms_about_M_at_the_top_Å": "Hf(M) 0.00 0.00 0.00; O -0.65 -0.43 1.87; O 0.07 2.06 0.07; O -1.30 -1.36 -0.97; O 1.07 -1.82 -0.10; O(X) 1.37 0.50 -1.58; O 1.92 0.69 0.89; O -2.84 0.69 -0.16; H(H) 0.22 0.92 -2.87; Hf 2.12 2.41 -0.46; Br(Y) -1.21 0.88 -2.93; Si 2.86 0.06 -2.09; O 3.64 -1.03 -1.13; O 1.16 3.37 -2.05; O 3.66 1.41 -1.55; O 2.79 -0.01 -3.72; O -3.38 2.45 -2.17; O 0.30 -0.60 -4.77; Si 1.77 -1.11 -4.35; O -1.16 3.67 -3.06; Si 0.38 3.77 -3.43; O 0.70 3.08 -4.85", "rates": {"25 °C": {"log10_prefactor_per_s": 13.2, "log10_rate_once_there_per_s": 10.2, "log10_rate_at_1_bar_per_s": -21.4, "its_range_over_the_methods": [-28.7, -20.7], "free_energy_of_reaction_eV": 1.76}, "400 °C": {"log10_prefactor_per_s": 13.3, "log10_rate_once_there_per_s": 12.0, "log10_rate_at_1_bar_per_s": -6.6, "its_range_over_the_methods": [-9.8, -6.3], "free_energy_of_reaction_eV": 2.39}, "900 °C": {"log10_prefactor_per_s": 13.4, "log10_rate_once_there_per_s": 12.6, "log10_rate_at_1_bar_per_s": -1.4, "its_range_over_the_methods": [-3.3, -1.3], "free_energy_of_reaction_eV": 3.2}}}}, {"cell": 1, "atoms_M_and_X": [13, 65], "chosen_for": "being typical", "outcome": "Once put beside the bond, the molecule falls apart with no barrier. It was let go from a structure that the potential had relaxed with the molecule held together, which is no minimum, and which r²SCAN+rVV10 at 400 eV puts about 1.7 eV over the free gas.", "over_the_free_gas_and_the_bare_film_eV": {"products": {"r²SCAN+rVV10": 0.53, "r²SCAN": 0.94, "rev-vdW-DF2": 0.68, "PBE0-D3(BJ)": 0.55}}, "r²SCAN+rVV10": {"zero-point_energies_to_add_eV": {"products": 0.15}, "bare_film": {"M's_neighbours_Å": "O 1.94, O 1.94, O 2.14, O 2.17, O 2.21, O 2.30", "X's_neighbours_Å": "Hf 2.05, Hf 2.13, Hf 2.17", "angles_at_X_from_M_degrees": [104, 121], "distances_Å": {"M–X": 2.17}, "Bader_charges": {"M": 2.66, "X": -1.35}, "gap_at_Γ_eV": {"r²SCAN+rVV10": 4.64, "PBE0-D3(BJ)": 6.57}}, "products": {"distances_Å": {"M–X": 2.69, "M–Y": 2.89, "Y–H": 2.05, "X–H": 0.99}, "Bader_charges": {"M": 2.64, "X": -1.35, "Y": -0.62, "H": 0.59}, "Y's_neighbours_Å": "Hf 2.75, Hf 2.85, Hf 2.89", "other_bonds_changed": {"made": {"Hf–Br(Y)": 2, "Hf–O": 2}, "parted": {"Hf–O": 1}}, "gap_at_Γ_eV": {"r²SCAN+rVV10": 4.37, "PBE0-D3(BJ)": 6.16}}, "atoms_about_M_in_the_products_Å": "Hf(M) 0.00 0.00 0.00; O -1.73 0.00 0.89; O -0.04 1.22 -1.54; O 0.53 1.58 1.23; O 0.75 -1.73 0.94; O 2.52 0.16 -0.07; H(H) 0.01 -1.89 -1.90; O(X) 0.98 -1.81 -1.73; Br(Y) -1.95 -1.27 -1.72; Hf 1.09 -3.53 -0.31; O -0.82 -3.84 -0.40; O -3.63 -1.88 0.50; O -0.64 -0.33 -4.11; Hf 1.70 -1.11 -3.67; O 3.34 -2.87 -0.34; Hf -1.63 -2.27 -4.26; Hf -4.28 -2.80 -1.14; O 0.45 -2.48 -4.64; O 2.78 -2.94 -3.68; O -3.69 -2.58 -3.68", "rates": {"25 °C": {"free_energy_of_reaction_eV": 1.14}, "400 °C": {"free_energy_of_reaction_eV": 1.75}, "900 °C": {"free_energy_of_reaction_eV": 2.53}}}}, {"cell": 2, "atoms_M_and_X": [3, 87], "chosen_for": "being typical", "no_result": "r²SCAN+rVV10 gave no result here. The path has a hump, at which no saddle was found."}, {"cell": 2, "atoms_M_and_X": [13, 65], "chosen_for": "being typical", "outcome": "By DFT, the molecule splits at another bond first, so only these products are given, as DFT relaxed them from the potential's. M and X stay bonded in the products.", "over_the_free_gas_and_the_bare_film_eV": {"products": {"r²SCAN+rVV10": 0.88, "r²SCAN": 1.28, "rev-vdW-DF2": 0.98, "PBE0-D3(BJ)": 0.71}}, "r²SCAN+rVV10": {"zero-point_energies_to_add_eV": {"products": 0.17}, "bare_film": {"M's_neighbours_Å": "O 1.95, O 1.99, O 2.02, O 2.16, O 2.19, O 2.46", "X's_neighbours_Å": "Hf 2.02, Hf 2.16, Hf 2.28", "angles_at_X_from_M_degrees": [113, 147], "distances_Å": {"M–X": 2.02}, "Bader_charges": {"M": 2.65, "X": -1.32}, "gap_at_Γ_eV": {"r²SCAN+rVV10": 4.76, "PBE0-D3(BJ)": 6.71}}, "products": {"distances_Å": {"M–X": 2.11, "M–Y": 2.74, "Y–H": 4.52, "X–H": 0.99}, "Bader_charges": {"M": 2.63, "X": -1.35, "Y": -0.59, "H": 0.64}, "Y's_neighbours_Å": "Hf 2.65, Hf 2.74, Hf 2.90", "other_bonds_changed": {"made": {"Hf–Br(Y)": 2}, "parted": {"Hf–O": 1, "Hf–O(X)": 1}}, "gap_at_Γ_eV": {"r²SCAN+rVV10": 4.4, "PBE0-D3(BJ)": 6.17}}, "atoms_about_M_in_the_products_Å": "Hf(M) 0.00 0.00 0.00; O 0.56 1.82 0.11; O 1.20 -0.12 -1.68; O(X) 1.06 -0.77 1.65; O -2.00 0.26 -0.66; O -1.38 0.63 1.67; H(H) 0.76 -0.25 2.43; Br(Y) -0.50 -2.30 -1.39; O -1.50 -2.16 1.09; Hf 0.29 -0.89 -3.49; Si -1.46 0.65 3.31; O 1.75 -3.21 0.78; O 0.05 0.42 3.86; O 3.75 -1.18 0.63; Hf 2.84 -1.97 2.35; Hf -2.65 -3.68 -0.03; O -0.62 -4.58 0.10; O -0.42 -2.78 -4.01; O 2.50 -1.40 4.40; Hf 1.28 -0.18 5.31", "rates": {"25 °C": {"free_energy_of_reaction_eV": 1.52}, "400 °C": {"free_energy_of_reaction_eV": 2.13}, "900 °C": {"free_energy_of_reaction_eV": 2.94}}}}, {"cell": 2, "atoms_M_and_X": [17, 62], "chosen_for": "a low top", "outcome": "Once put beside the bond, the molecule falls apart with no barrier. It was let go from a structure that the potential had relaxed with the molecule held together, which is no minimum, and which r²SCAN+rVV10 at 400 eV puts about 0.3 eV under the free gas. M and X stay bonded in the products.", "over_the_free_gas_and_the_bare_film_eV": {"products": {"r²SCAN+rVV10": -0.81, "r²SCAN": -0.4, "rev-vdW-DF2": -0.61, "PBE0-D3(BJ)": -0.81}}, "r²SCAN+rVV10": {"zero-point_energies_to_add_eV": {"products": 0.15}, "bare_film": {"M's_neighbours_Å": "O 1.93, O 2.01, O 2.01, O 2.10, O 2.16, O 2.51", "X's_neighbours_Å": "Si 1.59, Hf 2.01", "angles_at_X_from_M_degrees": [103], "distances_Å": {"M–X": 2.01}, "Bader_charges": {"M": 2.61, "X": -1.45}, "gap_at_Γ_eV": {"r²SCAN+rVV10": 4.76, "PBE0-D3(BJ)": 6.71}}, "products": {"distances_Å": {"M–X": 2.31, "M–Y": 2.92, "Y–H": 2.21, "X–H": 0.98}, "Bader_charges": {"M": 2.6, "X": -1.46, "Y": -0.66, "H": 0.67}, "Y's_neighbours_Å": "Hf 2.89, Hf 2.92, Hf 3.27", "other_bonds_changed": {"made": {"Hf–Br(Y)": 1}}, "gap_at_Γ_eV": {"r²SCAN+rVV10": 4.58, "PBE0-D3(BJ)": 6.33}}, "atoms_about_M_in_the_products_Å": "Hf(M) 0.00 0.00 0.00; O -0.28 0.98 1.62; O -0.92 1.39 -1.19; O 0.10 -1.96 0.74; O -1.61 -1.16 -0.73; O(X) 1.69 1.33 -0.85; O 0.57 -0.56 -2.21; H(H) 2.50 1.23 -0.32; Br(Y) 2.62 -0.33 1.25; Si 1.61 0.70 -2.36; Hf 0.98 1.11 3.13; O 2.91 -0.23 -2.74; O 1.37 1.94 -3.30; O 5.08 0.27 -1.30; O 4.87 -2.27 1.17", "rates": {"25 °C": {"free_energy_of_reaction_eV": -0.2}, "400 °C": {"free_energy_of_reaction_eV": 0.38}, "900 °C": {"free_energy_of_reaction_eV": 1.13}}}}, {"cell": 3, "atoms_M_and_X": [8, 40], "chosen_for": "low products", "outcome": "By the potential, the molecule splits at another bond first, so only these products are given, as DFT relaxed them from the potential's. M and X stay bonded in the products.", "over_the_free_gas_and_the_bare_film_eV": {"products": {"r²SCAN+rVV10": -1.38, "r²SCAN": -0.98, "rev-vdW-DF2": -1.06, "PBE0-D3(BJ)": -1.45}}, "r²SCAN+rVV10": {"zero-point_energies_to_add_eV": {"products": 0.14}, "bare_film": {"M's_neighbours_Å": "O 1.95, O 2.04, O 2.08, O 2.09, O 2.20, O 2.45", "X's_neighbours_Å": "Hf 1.95, Hf 1.97", "angles_at_X_from_M_degrees": [107], "distances_Å": {"M–X": 1.95}, "Bader_charges": {"M": 2.58, "X": -1.21}, "gap_at_Γ_eV": {"r²SCAN+rVV10": 4.79, "PBE0-D3(BJ)": 6.72}}, "products": {"distances_Å": {"M–X": 2.1, "M–Y": 2.7, "Y–H": 4.04, "X–H": 0.97}, "Bader_charges": {"M": 2.58, "X": -1.32, "Y": -0.62, "H": 0.67}, "Y's_neighbours_Å": "Hf 2.70, Hf 3.03, Hf 3.19", "other_bonds_changed": {"made": {"Hf–Br(Y)": 2}}, "gap_at_Γ_eV": {"r²SCAN+rVV10": 4.16, "PBE0-D3(BJ)": 5.9}}, "atoms_about_M_in_the_products_Å": "Hf(M) 0.00 0.00 0.00; O -1.79 -0.01 0.94; O 0.80 -0.41 -1.89; O -0.77 -1.86 -0.55; O(X) -0.88 1.45 -1.23; O 0.54 0.33 2.17; O 1.24 -1.69 0.98; Br(Y) 2.16 1.59 -0.29; H(H) -1.79 1.79 -1.14; Si 1.66 -0.86 2.32; Hf 0.37 1.39 -2.92; O -0.87 2.76 -3.80; O -2.26 4.23 0.41; O -4.39 0.75 -2.20", "rates": {"25 °C": {"free_energy_of_reaction_eV": -0.8}, "400 °C": {"free_energy_of_reaction_eV": -0.25}, "900 °C": {"free_energy_of_reaction_eV": 0.46}}}}, {"cell": 3, "atoms_M_and_X": [12, 39], "chosen_for": "a low top", "outcome": "The path has one saddle. The barrier counts from another minimum of the molecule's, which lies 0.18 eV under the path's start. M and X stay bonded in the products.", "over_the_free_gas_and_the_bare_film_eV": {"before the top": {"r²SCAN+rVV10": -0.52, "r²SCAN": -0.13, "rev-vdW-DF2": -0.41, "PBE0-D3(BJ)": -0.54}, "top": {"r²SCAN+rVV10": -0.22, "r²SCAN": 0.16, "rev-vdW-DF2": -0.07, "PBE0-D3(BJ)": -0.22}, "products": {"r²SCAN+rVV10": -0.81, "r²SCAN": -0.4, "rev-vdW-DF2": -0.69, "PBE0-D3(BJ)": -0.75}}, "barrier_eV": {"r²SCAN+rVV10": 0.3, "r²SCAN": 0.29, "rev-vdW-DF2": 0.34, "PBE0-D3(BJ)": 0.32}, "r²SCAN+rVV10": {"zero-point_energies_to_add_eV": {"before the top": 0.06, "top": 0.0, "products": 0.15}, "top's_imaginary_wavenumber_with_the_rest_of_the_film_held_per_cm": 175, "bare_film": {"M's_neighbours_Å": "O 1.92, O 1.93, O 1.94, O 1.99, O 2.68", "X's_neighbours_Å": "Si 1.61, Hf 1.99", "angles_at_X_from_M_degrees": [109], "distances_Å": {"M–X": 1.99}, "Bader_charges": {"M": 2.59, "X": -1.46}, "gap_at_Γ_eV": {"r²SCAN+rVV10": 4.79, "PBE0-D3(BJ)": 6.72}}, "before the top": {"distances_Å": {"M–X": 1.99, "M–Y": 3.65, "Y–H": 1.45, "X–H": 3.91}, "Bader_charges": {"M": 2.6, "X": -1.46, "Y": -0.23, "H": 0.23}, "Y's_neighbours_Å": "H 1.45", "gap_at_Γ_eV": {"r²SCAN+rVV10": 4.52, "PBE0-D3(BJ)": 6.25}}, "top": {"distances_Å": {"M–X": 2.07, "M–Y": 3.09, "Y–H": 1.55, "X–H": 1.44}, "Bader_charges": {"M": 2.59, "X": -1.45, "Y": -0.41, "H": 0.39}, "gap_at_Γ_eV": {"r²SCAN+rVV10": 4.21, "PBE0-D3(BJ)": 5.95}}, "products": {"distances_Å": {"M–X": 2.21, "M–Y": 2.64, "Y–H": 2.74, "X–H": 0.99}, "Bader_charges": {"M": 2.57, "X": -1.48, "Y": -0.66, "H": 0.69}, "Y's_neighbours_Å": "Hf 2.64", "other_bonds_changed": {"made": {"Hf–O": 1}, "parted": {"Hf–O": 3}}, "gap_at_Γ_eV": {"r²SCAN+rVV10": 3.87, "PBE0-D3(BJ)": 5.54}}, "atoms_about_M_at_the_top_Å": "Hf(M) 0.00 0.00 0.00; O 0.71 -0.65 1.66; O -1.66 -0.96 -0.17; O 0.96 -0.87 -1.43; O(X) -0.31 2.04 0.13; H(H) 1.10 2.27 0.26; O -1.83 0.88 1.84; Si -1.53 2.33 1.15; Br(Y) 2.55 1.71 0.30; O -2.80 2.86 0.29; O -1.34 3.46 2.28; O 1.70 3.14 3.02; O 1.19 4.76 0.89", "rates": {"25 °C": {"log10_prefactor_per_s": 13.3, "log10_rate_once_there_per_s": 8.2, "log10_rate_at_1_bar_per_s": 8.1, "its_range_over_the_methods": [2.3, 8.1], "free_energy_of_reaction_eV": -0.21}, "400 °C": {"log10_prefactor_per_s": 12.8, "log10_rate_once_there_per_s": 10.5, "log10_rate_at_1_bar_per_s": 6.7, "its_range_over_the_methods": [3.8, 6.7], "free_energy_of_reaction_eV": 0.37}, "900 °C": {"log10_prefactor_per_s": 12.6, "log10_rate_once_there_per_s": 11.4, "log10_rate_at_1_bar_per_s": 6.2, "its_range_over_the_methods": [4.6, 6.2], "free_energy_of_reaction_eV": 1.12}}}}], "run_times": ["r²SCAN+rVV10 relaxation of the film alone, in VASP, 3 runs (108 atoms): 361 to 947 s each on 16 vCPUs (AMD EPYC).", "a search for the reaction's paths with the learned potential PET-MAD and D3(BJ), 3 runs (110 atoms): 4,905 to 7,181 s each on 8 vCPUs (Intel Xeon).", "r²SCAN+rVV10 search for the saddle and its two sides, in VASP, with the learned potential PET-MAD choosing the steps, 6 runs (110 atoms): 794 to 14,910 s each on 16 vCPUs (AMD EPYC, Intel Xeon).", "r²SCAN+rVV10 relaxation of the products, in VASP, with the learned potential PET-MAD choosing the steps, 7 runs (110 atoms): 245 to 630 s each on 16 vCPUs (AMD EPYC, Intel Xeon).", "r²SCAN+rVV10 relaxation of the film once the gas is taken out, in VASP, with the learned potential PET-MAD choosing the steps, 7 runs (108 atoms): 268 to 762 s each on 16 vCPUs (AMD EPYC, Intel Xeon).", "a search for the molecule's other poses with the learned potential PET-MAD and D3(BJ), 2 runs (110 atoms): 66 to 147 s each on 4 vCPUs (AMD EPYC, Intel Xeon).", "single points in r²SCAN+rVV10, then rev-vdW-DF2, then r²SCAN, then PBE0-D3(BJ), in VASP, 14 runs (2 to 110 atoms): 338 to 3,725 s each on 16 vCPUs (AMD EPYC, Intel Xeon).", "r²SCAN+rVV10 vibrations of the reacting atoms, by finite differences, in VASP, 16 runs (108 to 110 atoms): 849 to 2,311 s each on 16 vCPUs (AMD EPYC, Intel Xeon).", "r²SCAN+rVV10 single points with no spin, opposed spins and as a triplet, in VASP, 8 runs (110 atoms): 724 to 4,385 s each on 16 vCPUs (AMD EPYC, Intel Xeon).", "r²SCAN+rVV10 relaxation of the intact molecule, in VASP, with the learned potential PET-MAD choosing the steps (110 atoms): 302 s on 16 vCPUs (Intel Xeon).", "r²SCAN+rVV10 relaxation and vibrations of the free gas, in VASP (2 atoms): 370 s on 16 vCPUs (AMD EPYC)."]}